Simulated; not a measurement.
{"formula": "UO", "space_group": "Fm-3m", "property": "relaxed structure and ground state", "method": {"name": "PBE", "program": "VASP 6.6.1", "in_general": "The crystal is relaxed with density functional theory in VASP, a plane-wave PAW code, using PBE, a GGA functional, with spin. DFT starts from a learned potential's guess (PET-MAD or PET-OMat) where that lies near the starting structure, and from the starting structure too where the guess goes far. A few collinear magnetic orders are tried wherever a moment survives, and the relaxation keeps the starting symmetry unless such an order lowers it. All this is at 0 K, for perfectly ordered crystals, without zero-point energy, spin–orbit coupling, a Hubbard U or long-range dispersion forces. VASP gives the energies, forces and stresses, and our own optimiser moves the atoms and the cell, with the stress corrected for the finite cutoff.", "caveats": ["The moments on uranium are the spins alone, without the orbital moment, which opposes the spin and is usually as large or larger. The real moments on uranium, and their order, may be quite different, and in many such metals they vanish.", "Spin–orbit coupling, which is left out, splits the 5f bands of uranium, and DFT can miss strong correlation in them, so the real states at the Fermi level may be quite different.", "The ground state's runs didn't search the filling of the open d or f shell, so a state of lower energy, perhaps with a gap, may have been missed.", "Rock-salt UO is known only with some C or N in place of O. This is the ideal pure compound."]}, "notes": ["The moments on uranium are the spins alone, without the orbital moment, which opposes the spin and is usually as large or larger. The real moments on uranium, and their order, may be quite different, and in many such metals they vanish.", "Uranium has no stable isotope, so this crystal is radioactive."], "caution": "Some of these results are doubtful; see the notes after them.", "values": {"volume_Å3_per_atom": 14.32, "density_g_per_cm3": 14.73, "formation_energy_eV_per_atom": -2.231, "band_gap_eV": 0.0, "magnetic_order": "ferromagnetic", "net_spin_moment_μB_per_formula_unit": 1.89, "largest_atomic_spin_moment_μB": 1.5}, "structure": {"cell": {"a": 4.857}, "sites": [["U", "4a", 0, 0, 0], ["O", "4b", 0.5, 0.5, 0.5]], "relaxed_in": "PBE", "starting_structure": "a calculated one from the Materials Project", "before_relaxation": {"space_group": "Fm-3m", "cell": {"a": 4.863}, "sites": [["U", "4a", 0, 0, 0], ["O", "4b", 0.5, 0.5, 0.5]]}}, "notes_on_the_results": {"notes": ["Relaxed UO: space group Fm-3m, 2 atoms in the primitive cell, 14.32 Å³ per atom, 14.73 g/cm³", "Neighbours: U has 6 O at 2.43 Å [UO₆ octahedron]. O has 6 U at 2.43 Å. The shortest U–U distance is 3.43 Å.", "Formation energy: −2.231 eV per atom, from α-U (space group Cmcm) and O₂ molecules.", "Magnetism: undecided, since the lowest states are too close to rank with confidence. One has opposed spins and no net moment, and the results here are for another, which is ferromagnetic, with a net moment of 1.89 μB per formula unit (μ₀M = 0.771 T). The pairs that O bridges at over 140° are U–O–U at 4.86 Å (180°). The moments within atomic spheres, whose radii are about 0.4 of each atom's shortest bond and so grow with it, are U 1.50, O −0.04 μB.", "This is the lowest state found from 15 collinear starts. On the structure relaxed from parallel spins, rougher runs with fewer k-points give the states these energies in meV per U, by the share of U–U pairs that are opposed: parallel, 0; 1/4 at 3.44 Å and half at 4.86 Å, +30; half at 3.44 Å and all at 4.86 Å, +38; 1/3 at 3.44 Å and 1/3 at 4.86 Å, +41. With each relaxed and with the full k-points, the best other state lies 0.6 meV per U higher. The list leaves out further states, from +84 up.", "Band gap (PBE): none, so it is a metal. The density of states at the Fermi level, averaged over about 0.1 eV, is 2.03 per eV per atom. Its spin polarisation is 70%, in favour of the majority spin. Spin–orbit coupling, which is left out, splits the 5f bands of uranium, and DFT can miss strong correlation in them, so the real states at the Fermi level may be quite different."]}, "run_times": {"this_calculation": ["The learned potential PET-OMat, first guess at the structure, which DFT may not use (2 atoms): 12 s on 4 vCPUs (AMD EPYC).", "VASP, PBE single point, 19 runs: from 7 s (2 atoms, 432 k-points, light settings) to 2.7 min (8 atoms, 1,024 k-points, spin-polarised) on 16 vCPUs, summing to 8.8 min.", "The learned potential PET-OMat, finite-difference Hessian to precondition DFT's relaxation, 8 runs: from 9 s (4 atoms) to 12 s (8 atoms) on 4 vCPUs (AMD EPYC), summing to 83 s.", "VASP, PBE relaxation, 8 runs (spin-polarised): from 35 s (2 atoms, 16×16×16 k-mesh, 2 steps) to 7.5 min (8 atoms, 1,024 k-points, 3 steps) on 16 vCPUs (AMD EPYC), summing to 18 min.", "VASP, PBE single point with band energies (2 atoms, 16×16×16 k-mesh, bands at 132 k-points, spin-polarised): 30 s on 16 vCPUs (AMD EPYC).", "Together these used 7.5 vCPU-hours."]}}